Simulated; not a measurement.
{"reaction": "[VF₄(H₂O)₂]⁻ + e⁻ ⇌ [VF₄(H₂O)₂]²⁻", "what": "Reduction of V(III) with 4 × fluoride, at a net charge of −1, to V(II), with no proton", "ligand": {"name": "fluoride", "as_a_neutral_molecule": "HF", "SMILES_without_its_movable_protons,_and_with_its_donors_numbered": "[F-:1]"}, "about": "An equilibrium in water at 25 °C and infinite dilution, of the sort that decides what wet etches, cleans and polishes dissolve and keep in solution. A complex here has one central atom, and is given in its lowest form found, with whatever number of bound waters that has. Ions and ligands are crossed to fill series, so many of these species would really precipitate, polymerise or react further, or form too slowly to be seen, and none of that is considered.", "series": ["Reduction of M(III) with 4 × fluoride, at a net charge of −1, to M(II), with no proton", "Reduction of V(III) with 4 × L, at a net charge of −1, to V(II), with no proton", "Reduction of V(III) with n × fluoride, at a net charge of +3 − n, to V(II), with no proton", "Reduction of V(III) with 4 × fluoride, at a net charge of q, to V(II), with no proton"], "method": {"solvent": "There are two models of the water, both inside a continuum. The fuller one gives each solute 12 explicit outer waters, beyond any that are bound to its centre. The other has no outer waters. The continuum has no hydrogen bonds, and hydrates small or highly charged ions too weakly, so without outer waters a reaction that neutralises charge is often too favourable by many powers of ten.", "structures": "The learned potential OrbMol-v2, with a cheap continuum and corrections from DFT, searched the number of bound waters, the donors, the protons' places, the shape and the conformation. The lowest forms were then relaxed in B3LYP-D4 by PySCF, in C-PCM water with SMD's radii, with def2-SVP on H to F, def2-TZVP on heavier atoms (less the main groups' f functions), and diffuse functions on N, chalcogens and halogens. They were ranked by their free energy in ωB97M-V, the main method, less 8 kJ/mol for each bound water, which is our estimate of its gain from outer waters. The lowest was given outer waters, as were any close second and any likely form with one or two more bound waters, which may last only among outer ones. The lowest of those was then taken, by that method and the potential's vibrations, or by DFT's own where those were in doubt. It's used in every method. The model with no outer waters uses the form from which that cluster was begun, which needn't be its own lowest. Except under its clusters, a species is described below as it is with no outer waters.", "outer_waters": "The learned potential searched about 250 arrangements of the outer waters on that form, and B3LYP-D4 relaxed the whole of the likeliest cluster in which the solute keeps its protons and ligands. Its vibrations are from one-sided differences of DFT's forces, less the potential's estimate of their anharmonic error. A solute X has the chemical potential of X(H₂O)₁₂, less that of (H₂O)₁₂ at a twelfth of the liquid's concentration. One minimum so stands for the liquid's many arrangements. Bound waters may come off as it relaxes, which leaves more than 12 outer ones, and those further ones are subtracted at water's own chemical potential. The solute's conformation isn't searched again among the waters, so it may keep an inner hydrogen bond that they would really open. A free ligand, or an ion with only water's ligands, usually has the mean of two or three independent searches. Any CCSD(T) value with outer waters is ωB97M-V's, plus what CCSD(T) changes in the reaction without them, in which each proton is for this counted as H₃O⁺ less H₂O. There is none if a species has another form among the waters.", "free_energies": "All methods share the terms for nuclear motion: a rigid rotor with B3LYP-D4's unscaled harmonic vibrations, from differences of its forces, with Grimme's free-rotor entropy for modes under about 100 cm⁻¹. Small imaginary wavenumbers, which waters' nearly free turns often give, count as real. The terms include the spin's multiplicity and the symmetry number, which for a complex and its clusters is that of its donors on the nearest ideal polyhedron, halved if it's chiral and its ligand isn't. A linear complex has the whole molecule's, if that is larger. Other forms, conformers and orbital degeneracy aren't counted. Solutes are at 1 mol/L, and water is the pure liquid.", "stand_ins": "So it searched again, with a closed-shell element standing in for the centre, for the forms and outer waters of [VF₄(H₂O)₂]⁻, and for the forms and outer waters of [VF₄(H₂O)₂]²⁻. DFT relaxed both results with the real element, and the second was taken if it was clearly lower or a new form.", "energies": "Final energies are single points by PySCF, in the def2-TZVPD basis with density fitting, in SMD's continuum of water at 25 °C, with SMD18's radii for Br and I and at least 2 Å for each metal. Elements past Kr have def2's scalar-relativistic core potentials, and there is no other relativity, no spin–orbit coupling and no counterpoise correction. The second continuum is C-PCM, with 1.2 times the van der Waals radii (1.32 Å for H, and at least 2.4 Å for metals) and no surface tensions. The values in a vacuum are on the same structures. There most ions with two or more negative charges don't bind their last electrons, which only the basis holds in. Open shells are unrestricted. Several fillings of the centre's open shell were tried where its levels lie close.", "water": "With outer waters, a water molecule's chemical potential is the step from (H₂O)₁₂ to (H₂O)₁₃, by the means of about 16 searches of each. Without them, it's that of one molecule in the continuum, at 55.34 mol/L.", "protons": "With outer waters, the proton's chemical potential is calculated, as the step from (H₂O)₁₂ to H⁺(H₂O)₁₂. Without them it isn't calculated: its hydration free energy is −1112.5 kJ/mol, which Tissandier and colleagues derived from measurements (as given by Kelly, Cramer and Truhlar, J. Phys. Chem. B 111, 408).", "electrons": "The electron is at the standard hydrogen electrode, with H₂ gas at 1 bar calculated in the same method.", "properties": "Charges, spins and Wiberg's bond orders are of ωB97M-V's orbitals in SMD, in intrinsic atomic orbitals that are built on the free atoms' Hartree–Fock orbitals. The frontier levels are that calculation's too, where the lowest empty one is often a diffuse state, and the dipole is about the centre of mass.", "tests": "Of 464 species that were searched again with twice the starts, 13 came out over 14 kJ/mol lower with outer waters, which is 2.5 powers of ten in a constant, and 13 as much higher. The largest fall was 25 kJ/mol. Of 925 searches of outer waters on ions that had several, 1 ended over 25 kJ/mol above their middle one, or the lower of two. Such a stray is left out, but wouldn't be noticed in a complex with a ligand, which nearly always has only one. In 189 reactions with no outer waters, ωB97M-V/def2-QZVPPD was 2.9 kJ/mol from the main method on average (4.2% of their free energies' mean size). In 189 reactions with no outer waters, ωB97M-V by Psi4 was 0.9 kJ/mol from the main method on average (1.3% of their free energies' mean size).", "runs": "The runs below include those on rival forms, whose warnings needn't apply to the forms that are used."}, "results": [{"model": "with 12 outer waters", "equation": "[VF₄(H₂O)₂]⁻ + e⁻ ⇌ [VF₄(H₂O)₂]²⁻", "known_error": "Against 76 potentials that were measured, or follow from measured constants, ωB97M-V's values with 12 outer waters were 0.20 V off on average (34% of their mean size), with a mean error of +0.12. The other methods' average misses were: PBE0-D3(BJ) 0.19, r²SCAN-D4 0.31, CCSD(T) 0.08 (on 12). Between like-charged cases that differ only in the ion or the ligand, the 104 changes were off by 35% of their measured mean size, and 96% of the 83 of 0.2 V or more had the right sign. Within one oxidation state, the 46 changes were off by 14% of their measured mean size, and 100% of the 35 of 0.2 V or more had the right sign. The check of ωB97M-V, whose marks were 0.3 V, 50% and 85%, was passed. For the 4 with this case's charges, the mean error was +0.44. For the 4 with this ion, the mean error was +0.07. Too few have this ligand to give an error for those.", "scatter": "Independent searches of one solute's outer waters scatter by about 6 kJ/mol, which here is a standard deviation of about 0.08 in the value.", "standard potential against the hydrogen electrode, in V": {"ωB97M-V": -1.03, "PBE0-D3(BJ)": -1.0, "r²SCAN-D4": -1.16}, "agreement": "The 3 methods agree in sign, and span 0.16, or 16% of ωB97M-V's value. They share the structures and the model of the water, whose errors aren't in that spread."}, {"model": "with no outer waters", "equation": "[VF₄(H₂O)₂]⁻ + e⁻ ⇌ [VF₄(H₂O)₂]²⁻", "known_error": "Against 76 potentials that were measured, or follow from measured constants, ωB97M-V's values with no outer waters were 0.47 V off on average (83% of their mean size), with a mean error of +0.43. The other methods' average misses were: PBE0-D3(BJ) 0.36, r²SCAN-D4 0.27, LC-ωPBE-D3(BJ) 0.44, CCSD(T) 0.29 (on 12). Between like-charged cases that differ only in the ion or the ligand, the 104 changes were off by 29% of their measured mean size, and 99% of the 83 of 0.2 V or more had the right sign. Within one oxidation state, the 46 changes were off by 18% of their measured mean size, and 100% of the 35 of 0.2 V or more had the right sign. The check of ωB97M-V, whose marks were 0.3 V, 50% and 85%, was missed. For the 4 with this case's charges, the mean error was +0.18. For the 4 with this ion, the mean error was +0.40. Too few have this ligand to give an error for those.", "standard potential against the hydrogen electrode, in V": {"ωB97M-V": -1.8, "PBE0-D3(BJ)": -2.0, "r²SCAN-D4": -2.19, "LC-ωPBE-D3(BJ)": -1.87}, "agreement": "The 4 methods agree in sign, and span 0.39, or 22% of ωB97M-V's value. They share the structures and the model of the water, whose errors aren't in that spread.", "in_another_continuum": {"ωB97M-V in C-PCM": -1.84}}], "free_energy's_parts_kJ_per_mol, with H₂ as the reductant": {"ωB97M-V energy in a vacuum": 1867.2, "ωB97M-V SMD solvation": -561.0, "the protons' cited hydration": -1112.5, "B3LYP-D4 nuclear motion, with spin and symmetry": -19.6, "total with no outer waters": 174.0, "ωB97M-V change to the model with outer waters": -75.1, "total with 12 outer waters": 99.0}, "species": [{"species": "[VF₄(H₂O)₂]⁻", "spin": "triplet", "spins_tried": ["triplet"], "ωB97M-V_⟨S²⟩": 2.005, "coordination_number": 6, "shape": "octahedral", "opposite_each_other": ["F and F", "F and H₂O", "F and H₂O"], "bonds_to_the_centre": [{"donor": "F", "B3LYP-D4_lengths_Å": [1.896, 1.897, 1.901, 1.902], "ωB97M-V_bond_orders": [0.51, 0.51, 0.51, 0.51]}, {"donor": "H₂O", "B3LYP-D4_lengths_Å": [2.209, 2.209], "ωB97M-V_bond_orders": [0.22, 0.22]}], "ωB97M-V_charges_e": {"V": 1.54, "F, on average": -0.69, "H₂O, on average": 0.12}, "ωB97M-V_spin_on_the_centre": 1.9, "most_positive_proton": {"on": "O", "ωB97M-V_charge_e": 0.428, "B3LYP-D4_bond_length_Å": 0.971}, "ωB97M-V_levels_eV": {"highest filled": -8.469, "lowest empty": 0.731}, "ωB97M-V_dipole_D": 13.82, "ωB97M-V_SMD_solvation_energy_kJ_per_mol": -370.7, "B3LYP-D4_zero_point_energy_kJ_per_mol": 145.9, "symmetry_number": 2, "searched": {"relaxations by the learned potential": 352, "constitutions ranked by DFT": 10, "forms that DFT began to relax": 16}, "other_forms": [{"form": "[VF₄(H₂O)]⁻", "spin": "triplet", "shape": "trigonal bipyramidal", "donors": {"F": 4, "H₂O": 1}, "free_energy_above_it_with_no_outer_waters_kJ_per_mol": {"ωB97M-V": 11.2, "PBE0-D3(BJ)": 3.5, "r²SCAN-D4": 8.9, "LC-ωPBE-D3(BJ)": 4.6}}], "B3LYP-D4_harmonic_wavenumbers_cm⁻¹": "16i 91 113 126 143 162 178 188 204 225 231 278 278 396 412 430 479 496 522 546 581 1559 1562 3754 3756 3830 3831", "B3LYP-D4_atoms_Å": "V 0.000 0.000 0.000; F 1.262 1.314 -0.548; F -1.210 0.472 -1.389; F -0.814 0.975 1.407; F 0.796 -1.507 -0.831; O -1.457 -1.530 0.645; O 1.401 -0.553 1.616; H -1.105 -2.434 0.615; H -1.776 -1.404 1.553; H 1.031 -0.439 2.507; H 1.697 -1.477 1.573", "its_clusters_with_outer_waters": [{"hydrogen_bonds_given_to_the_outer_waters": 4, "hydrogen_bonds_taken_from_them": 6, "ωB97M-V_charge_on_them_e": -0.07, "B3LYP-D4_bonds_to_the_centre_Å": {"F": [1.914, 1.921, 1.944, 1.949], "H₂O": [2.07, 2.113]}, "ωB97M-V_chemical_potential_less_that_with_no_outer_waters_kJ_per_mol": -36.4}], "the_first_cluster's_B3LYP-D4_atoms_Å": "V 0.000 0.000 0.000; F 0.817 1.582 -0.792; F -1.177 -0.205 -1.505; F -1.295 1.106 0.938; F 1.311 -1.152 -0.786; O -0.869 -1.613 0.963; O 1.336 0.185 1.626; H -0.795 -2.570 0.711; H -0.938 -1.557 1.948; H 0.977 0.539 2.477; H 1.788 -0.667 1.879; O 2.989 1.448 -2.374; H 3.254 2.372 -2.491; H 2.188 1.491 -1.803; O -3.297 -1.802 -1.654; H -2.525 -1.191 -1.581; H -3.707 -1.809 -0.756; O -0.586 3.186 2.465; H 0.221 3.458 1.970; H -0.963 2.488 1.881; O 0.291 1.132 3.971; H 0.916 1.370 4.672; H -0.029 1.984 3.569; O -4.467 -1.872 0.858; H -4.059 -1.165 1.421; H -4.203 -2.705 1.277; O -2.123 -4.209 -1.983; H -2.604 -3.340 -1.889; H -2.818 -4.878 -2.081; O 2.457 -2.142 2.389; H 2.335 -2.745 1.609; H 3.416 -2.091 2.522; O -3.328 0.096 2.383; H -2.665 0.518 1.789; H -2.759 -0.412 2.997; O -1.161 -1.185 3.638; H -0.999 -1.850 4.324; H -0.621 -0.397 3.881; O 1.597 3.617 0.775; H 2.435 3.349 1.180; H 1.347 2.860 0.193; O -0.718 -4.223 0.305; H -1.130 -4.808 0.958; H -1.258 -4.313 -0.528; O 1.980 -3.556 0.104; H 1.780 -2.691 -0.326; H 1.090 -3.960 0.201"}, {"species": "[VF₄(H₂O)₂]²⁻", "spin": "quartet", "spins_tried": ["quartet"], "ωB97M-V_⟨S²⟩": 3.753, "coordination_number": 6, "shape": "distorted octahedral", "opposite_each_other": ["F and F", "F and H₂O", "F and H₂O"], "bonds_to_the_centre": [{"donor": "F", "B3LYP-D4_lengths_Å": [2.05, 2.05, 2.11, 2.11], "ωB97M-V_bond_orders": [0.33, 0.33, 0.26, 0.26]}, {"donor": "H₂O", "B3LYP-D4_lengths_Å": [2.298, 2.299], "ωB97M-V_bond_orders": [0.17, 0.17]}], "ωB97M-V_charges_e": {"V": 1.16, "F, on average": -0.8, "H₂O, on average": 0.03}, "ωB97M-V_spin_on_the_centre": 2.9, "most_positive_proton": {"on": "O", "ωB97M-V_charge_e": 0.415, "B3LYP-D4_bond_length_Å": 0.97}, "ωB97M-V_levels_eV": {"highest filled": -6.009, "lowest empty": 0.9}, "ωB97M-V_dipole_D": 8.25, "ωB97M-V_SMD_solvation_energy_kJ_per_mol": -931.8, "B3LYP-D4_zero_point_energy_kJ_per_mol": 142.7, "symmetry_number": 2, "searched": {"relaxations by the learned potential": 352, "constitutions ranked by DFT": 10, "forms that DFT began to relax": 15}, "B3LYP-D4_harmonic_wavenumbers_cm⁻¹": "101 107 110 125 138 144 163 169 184 231 232 337 354 357 364 374 391 458 461 703 709 1565 1569 3450 3450 3804 3805", "B3LYP-D4_atoms_Å": "V 0.000 0.000 0.000; F -1.405 0.286 1.465; F 0.108 2.051 -0.481; F 0.517 -1.990 0.478; F -1.329 -0.560 -1.457; O 1.593 0.986 1.332; O 1.747 -0.651 -1.346; H 1.265 1.779 0.844; H 1.328 1.122 2.255; H 1.505 -0.835 -2.267; H 1.584 -1.493 -0.858", "its_clusters_with_outer_waters": [{"hydrogen_bonds_given_to_the_outer_waters": 4, "hydrogen_bonds_taken_from_them": 11, "ωB97M-V_charge_on_them_e": -0.57, "B3LYP-D4_bonds_to_the_centre_Å": {"F": [2.095, 2.099, 2.103, 2.107], "H₂O": [2.224, 2.227]}, "ωB97M-V_chemical_potential_less_that_with_no_outer_waters_kJ_per_mol": -118.5}], "the_first_cluster's_B3LYP-D4_atoms_Å": "V 0.000 0.000 0.000; F -1.594 -0.403 1.298; F -0.834 1.852 -0.532; F 0.988 -1.773 0.552; F -0.938 -1.031 -1.579; O 1.070 1.012 1.670; O 1.660 0.530 -1.383; H 0.937 1.987 1.581; H 0.637 0.732 2.514; H 1.321 0.459 -2.308; H 2.385 -0.131 -1.278; O -3.399 -0.184 -2.106; H -2.478 -0.512 -1.949; H -3.666 0.143 -1.213; O 3.083 2.793 -0.565; H 3.528 2.324 0.169; H 2.567 2.070 -0.988; O 3.794 0.838 1.418; H 2.832 0.858 1.643; H 4.264 0.846 2.265; O -1.948 -3.475 -1.141; H -2.868 -3.324 -1.442; H -1.519 -2.599 -1.276; O -4.535 -2.691 -2.102; H -4.206 -1.756 -2.128; H -5.195 -2.702 -1.393; O 1.266 -2.368 3.064; H 1.188 -2.157 2.091; H 2.193 -2.198 3.285; O -0.399 -0.200 3.632; H 0.186 -0.992 3.600; H -0.976 -0.314 2.834; O 0.687 3.566 0.742; H 0.057 3.031 0.193; H 1.548 3.465 0.277; O 0.154 0.186 -3.667; H -0.441 0.967 -3.614; H -0.270 -0.424 -3.016; O -3.856 0.594 0.510; H -4.561 0.091 0.941; H -3.005 0.203 0.856; O -1.808 2.114 -2.939; H -2.512 1.438 -2.875; H -1.414 2.086 -2.026; O 3.417 -1.325 -0.360; H 2.546 -1.614 0.016; H 3.727 -0.651 0.282"}], "run_times": ["a search by a learned potential (OrbMol-v2, with a cheap continuum), with single points and forces by B3LYP-D4 in C-PCM water in PySCF, 2 runs (11 atoms): 128 to 141 s each on 8 vCPUs (AMD EPYC, Intel Xeon).", "relaxation of the likeliest forms by B3LYP-D4 in C-PCM water, in PySCF, 4 runs (11 atoms): 366 to 660 s each on 8 vCPUs (AMD EPYC, Intel Xeon).", "a search by a learned potential (OrbMol-v2, with a cheap continuum and a closed-shell stand-in for the centre), with single points and forces by B3LYP-D4 in C-PCM water in PySCF, 2 runs (11 atoms): 117 to 226 s each on 8 vCPUs (AMD EPYC).", "a search by a learned potential (OrbMol-v2, with a cheap continuum), with single points by B3LYP-D4 in C-PCM water in PySCF (3 atoms): 18 s on 8 vCPUs (AMD EPYC).", "relaxation of the likeliest forms by B3LYP-D4 in C-PCM water, in PySCF (3 atoms): 17 s on 4 vCPUs (AMD EPYC).", "vibrations by B3LYP-D4 in C-PCM water, in PySCF, 3 runs (2 to 8 atoms): 5 to 278 s each on 4 vCPUs (AMD EPYC).", "def2-TZVPD single points in PySCF, in four functionals in SMD water, and in ωB97M-V also in C-PCM and a vacuum, 12 runs (2 to 11 atoms): 5 to 381 s each on 4 vCPUs (AMD EPYC, Intel Xeon).", "vibrations by B3LYP-D4 in C-PCM water, in PySCF, 2 runs (11 atoms): 109 to 158 s each on 16 vCPUs (AMD EPYC).", "a search of outer waters by a learned potential (OrbMol-v2, with a cheap continuum), 2 runs (47 atoms): 416 to 520 s each on 32 vCPUs (Intel Xeon).", "relaxation with outer waters by B3LYP-D4 in C-PCM water, in PySCF, 4 runs (47 atoms): 926 to 2,814 s each on 16 vCPUs (AMD EPYC).", "a search of outer waters by a learned potential (OrbMol-v2, with a cheap continuum), with a closed-shell stand-in for the centre, 2 runs (47 atoms): 978 to 1,025 s each on 32 vCPUs (AMD EPYC, Intel Xeon).", "vibrations with outer waters by B3LYP-D4 in C-PCM water, in PySCF, 4 runs (47 atoms): 1,614 to 2,021 s each on 32 vCPUs (AMD EPYC, Intel Xeon).", "def2-TZVPD single points in PySCF, in three functionals in SMD water, 2 runs (47 atoms): 1,218 to 1,242 s each on 16 vCPUs (AMD EPYC, Intel Xeon).", "relaxation by B3LYP-D4 in C-PCM water, in PySCF (2 atoms): 17 s on 4 vCPUs (AMD EPYC)."]}